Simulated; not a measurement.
{"step": "cyclo[C(C(C)(CH3))CCC(CH2)CHCH]* + O* → cyclo[C(C(C)(CH3))CCC(CH)CHCH]* + OH*", "face": "Ru(0001)", "about": "Part of a network of reactions for the thermal atomic layer deposition of Ru on itself. The slab was cut from the crystal at rev-vdW-DF2's lattice (a = 2.711, c = 4.276 Å), and is 6.4 Å thick, with its lowest 50% of atoms held. In rev-vdW-DF2's tests of this slab with Cl, CO and an adatom, a finer k-mesh than the energies' moved an energy of adsorption by up to 0.01 eV (0.5%), a wider cell (where the site was the same) by 0.01 eV (0.6%), and more held layers by 0.07 eV (3.3%), where the percentages are of those energies' mean size.", "method": "Plane-wave PAW DFT in our DFT code. rev-vdW-DF2 made the structures and vibrations, from starts that learned potentials proposed, and r²SCAN+rVV10, optB88-vdW and RPBE are single points on those structures. optB88-vdW is close kin to rev-vdW-DF2, so their agreement shows little, and RPBE has no dispersion, so it binds large fragments too weakly. A star marks what is adsorbed. Each fragment is alone in its cell on a clean face, where a film that grows is crowded and rough. Energies are electronic, with no zero-point energy unless they say so. The slab is Ru100, with its lowest 50 atoms held, in a cell of 1.59 nm² by 25 Å, with a dipole correction. Its k-mesh is 2×2 shifted for structures and 3×3 shifted for energies, which are extrapolated from a Gaussian smearing of 0.2 eV. Each energy had a search for lower electronic states. rev-vdW-DF2's also tested for a magnet, and the other methods have spin only where it found one. Wavenumbers are with the slab held still, so by the reduced mass the stretch of a bond to one of its atoms is too low, by up to about half where that atom is much the lighter. Reactants and products are each at their lowest found, and apart, from runs that aren't among those timed here. Atoms count as bonded within 1.22 times the sum of their covalent radii plus 0.1 Å, and hollows of different stacking aren't told apart.", "search": "The learned potential PET-MAD began 18 scans and 40 guesses with the bonds half made, and refined the lowest, which it also tried at 24 other places. Another learned potential climbed from 32 copies of the lowest tops. DFT tried 2 of the lowest paths, and a lower one may exist. Moves between sites and conformers are taken to be faster than the step. One calculator jumped between all these structures, which is the likely cause of any warning on its trajectory's energy.", "known_errors": ["Against 15 barriers of small molecules on Ru, Rh, Ir and NiAl, derived from measurements (three are those of functionals that match molecular beams, one of them RPBE), the mean absolute error was 0.41 eV (46% of the mean size) in rev-vdW-DF2, 0.50 (55%) in r²SCAN+rVV10, 0.35 (39%) in optB88-vdW and 0.16 (18%) in RPBE. On average rev-vdW-DF2 put the 7 from the gas 0.56 eV (77%) too low, the 5 splittings on the surface 0.29 eV (31%) too low and the 3 recombinations 0.28 eV (22%) too high. In rev-vdW-DF2, 29 differences between them of over 0.2 eV (0.87 on average) were 58% off, and 86% had the right sign. So rev-vdW-DF2 missed our pass mark (0.2 eV and 25%, with differences under 50% off and 85% right in sign). RPBE met it. Trends between faces are barely tested. No measured case had a halogen, a precursor or a large ligand, or was on Mo or a silicide.", "A random 162 steps were searched again on PET-MAD alone, about three times as hard and from another seed. In rev-vdW-DF2 its top was over 0.1 eV lower (about 14% of a typical barrier) in 24, and that much higher in 11. Only 10 of the lower ones were converged saddles that lead to the products, and those were at most 0.5 eV lower.", "As a test of the program alone, VASP made r²SCAN+rVV10 single points on the same structures for 1099 steps of smaller fragments without spin. Its barriers differed from our DFT code's by a mean 0.004 eV (0.6% of their mean size), and by at most 0.03."], "outcome": "The top is a saddle that was converged on DFT's forces, with a negative curvature along its mode. DFT relaxations from its two sides gave the structures before and after it. Those could stop at 0.05 eV/Å, so either may be a shelf and no true minimum.", "top_above_the_reactants_eV": {"rev-vdW-DF2": 1.63, "r²SCAN+rVV10": 1.83, "optB88-vdW": 1.64, "RPBE": 1.54, "range": "0.29 eV, 17% of their mean size (0.20 eV without RPBE)"}, "reaction_energy_eV": {"rev-vdW-DF2": 1.1, "r²SCAN+rVV10": 1.17, "optB88-vdW": 1.16, "RPBE": 1.11, "range": "0.07 eV, 6% of their mean size (0.07 eV without RPBE)", "signs": "agree"}, "rates": {"about": "By transition-state theory, at kT/h over the highest in free energy of the top and the two sides, with no tunnelling, diffusion or count of equivalent paths. Where two fragments meet, a constant is per site, and is to be multiplied by both coverages. The adsorbate's atoms vibrate harmonically on a rigid slab, with imaginary modes and those under 50 cm⁻¹ raised to that, which understates the entropy of what is loosely bound.", "°C": [200, 300, 400], "forward": {"rev-vdW-DF2_zero_point_change_to_the_top_eV": -0.16, "rev-vdW-DF2_prefactor_over_the_top_at_300_°C_per_s": "1.0e+13", "log10_rate_constant_per_s": {"rev-vdW-DF2": [-2.8, 0.0, 2.0], "r²SCAN+rVV10": [-4.8, -1.7, 0.6], "optB88-vdW": [-2.8, 0.0, 2.0], "RPBE": [-1.8, 0.9, 2.7], "range": [3.0, 2.6, 2.1], "range_without_RPBE": [2.0, 1.7, 1.4]}}, "backward": {"rev-vdW-DF2_zero_point_change_to_the_top_eV": -0.1, "rev-vdW-DF2_prefactor_over_the_top_at_300_°C_per_s": "4.9e+12", "log10_rate_constant_per_s": {"rev-vdW-DF2": [8.1, 8.9, 9.4], "r²SCAN+rVV10": [6.8, 7.8, 8.6], "optB88-vdW": [8.7, 9.4, 9.9], "RPBE": [9.2, 9.8, 10.2], "range": [2.4, 2.0, 1.6], "range_without_RPBE": [1.9, 1.6, 1.3]}}}, "in_rev-vdW-DF2": {"apart": {"cyclo[C(C(C)(CH3))CCC(CH2)CHCH]*": "C to 3 Ru (×2); C to 1 Ru (×3); C to 2 Ru", "O*": "O to 3 Ru", "cyclo[C(C(C)(CH3))CCC(CH)CHCH]*": "C to 3 Ru; C to 1 Ru (×2); C to 2 Ru (×3)", "OH*": "O to 3 Ru"}, "along_the_path": {"before": {"eV_against_the_top_on_the_structures_mesh": -1.54, "parting_C11–H12_Å": 1.09, "forming_H12–O18_Å": 2.24, "bonded": "C to 3 Ru; C to 1 Ru (×3); C to 2 Ru (×2); O to 3 Ru"}, "top": {"eV_against_the_top_on_the_structures_mesh": 0.0, "parting_C11–H12_Å": 1.44, "forming_H12–O18_Å": 1.19, "bonded": "C to 3 Ru; C to 1 Ru (×2); C to 2 Ru (×2); O to 2 Ru"}, "after": {"eV_against_the_top_on_the_structures_mesh": -0.42, "parting_C11–H12_Å": 3.42, "forming_H12–O18_Å": 0.97, "bonded": "C to 3 Ru; C to 1 Ru (×2); C to 2 Ru (×2); O to 3 Ru"}}, "at_the_top": {"bonds_to_the_slab_Å": {"C1–Ru(s)": [1.96, 2.05, 2.1], "C2–Ru(s)": [2.47], "C8–Ru(s)": [2.07, 2.2], "C9–Ru(s)": [2.04, 2.29], "C11–Ru(s)": [2.12], "O18–Ru(s)": [2.06, 2.09]}, "own_bonds_Å": {"C1–C2": 1.43, "C2–C3": 1.5, "C2–C7": 1.44, "C7–C8": 1.44, "C8–C9": 1.4, "C9–C10": 1.45, "C10–C11": 1.42, "C10–C14": 1.44, "C7–C16": 1.42, "C14–C16": 1.39, "H12–O18": 1.19}, "bader_charge_e": -1.75, "bader_charges_e": {"C1": -0.49, "C2": -0.04, "C3": 0.03, "C7": -0.01, "C8": -0.26, "C9": -0.29, "C10": 0.01, "C11": -0.33, "C14": -0.02, "C16": -0.01, "O18": -0.93}, "work_function_eV": {"clean": 5.29, "with_it": 4.74}, "d_band_centre_of_the_bonded_atoms_when_clean_eV": -1.46, "largest_move_of_a_slab_atom_Å": 0.17, "wavenumbers_cm-1": "1386i 74 114 134 177 182 220 232 268 271 315 323 363 423 429 451 478 493 536 550 567 609 644 699 737 751 793 851 927 966 994 996 1019 1061 1099 1118 1176 1230 1279 1303 1316 1339 1353 1366 1415 1425 1456 1471 2920 2979 2981 3007 3068 3083", "structure_Å": "C1 0.00 0.00 1.31; C2 -0.24 0.89 2.41; C3 0.83 1.40 3.33; H4 1.82 1.29 2.88; H5 0.67 2.46 3.58; H6 0.81 0.82 4.27; C7 -1.65 1.02 2.66; C8 -2.44 0.29 1.71; C9 -3.84 0.38 1.68; C10 -4.52 1.28 2.58; C11 -5.81 1.74 2.18; H12 -6.92 0.83 2.00; H13 -6.27 2.53 2.78; C14 -3.73 1.85 3.63; H15 -4.23 2.49 4.36; C16 -2.35 1.74 3.66; H17 -1.79 2.28 4.43; O18 -7.88 0.26 1.59; Ru(s) -1.53 -0.75 0.17; Ru(s) 1.29 -0.79 0.08; Ru(s) -0.14 1.69 0.07; Ru(s) -2.87 1.61 0.00; Ru(s) -4.29 -0.74 0.03; Ru(s) -5.62 1.67 0.07; Ru(s) -6.97 -0.73 0.02; Ru(s) -8.30 1.58 0.02"}}, "notes": ["Whatever has over nine atoms other than H is in a wider cell than the rest. Each energy is taken against its own cell's clean slab."], "run_times": ["a search for a fragment's poses with the learned potential PET-MAD (117 atoms): 979 s on 16 vCPUs (Intel Xeon).", "a search for a step's saddles with the learned potential PET-MAD (118 atoms): 1,536 s on 16 vCPUs (AMD EPYC).", "rev-vdW-DF2 search for a saddle and its ends in our DFT code, with the learned potential PET-MAD choosing the steps (118 atoms): 1,835 s on 16 vCPUs (AMD EPYC).", "rev-vdW-DF2 relaxation of a slab in our DFT code (100 atoms): 82 s on 16 vCPUs (AMD EPYC).", "rev-vdW-DF2 single point on a slab in our DFT code, with a search for lower electronic states, 3 runs (100 to 118 atoms): 47 to 1,388 s each on 16 vCPUs (AMD EPYC).", "r²SCAN+rVV10 single point on a slab in our DFT code, with a search for lower electronic states, 2 runs (100 to 118 atoms): 266 to 469 s each on 16 vCPUs (AMD EPYC).", "optB88-vdW single point on a slab in our DFT code, with a search for lower electronic states, 2 runs (100 to 118 atoms): 78 to 173 s each on 16 vCPUs (AMD EPYC).", "RPBE single point on a slab in our DFT code, with a search for lower electronic states, 2 runs (100 to 118 atoms): 54 to 132 s each on 16 vCPUs (AMD EPYC).", "searches for saddles and their ends with a learned potential, and not DFT (118 atoms): 18 s on one shared H100.", "rev-vdW-DF2 force constants of an adsorbate by finite differences in our DFT code, 3 runs (118 atoms): 1,649 to 2,088 s each on 16 vCPUs (AMD EPYC)."]}